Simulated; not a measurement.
{"formula": "Fr3GeS3", "space_group": "C2/m", "property": "refractive index and optical absorption", "method": {"name": "r²SCAN+rVV10 by independent particles, moved to HSE06's gap, without excitons, local fields, phonons or spin–orbit coupling", "program": "dft", "known_error": "In our tests on 54 crystals with direct gaps over 1.2 eV, it missed the refractive index measured below the gap by 3% on average, while Abbe numbers were about a quarter too high, and absorption near the edge was often only half the measured."}, "notes": ["The onsets share the error of HSE06's gap. In our tests on 150 semiconductors to which it gave 1 to 4 eV, HSE06 missed the measured gap by 0.3 eV on average, and was up to about 1 eV too narrow in ionic ones.", "Coordinates of k are in the reciprocal axes of the conventional cell.", "The remaining notes are on the crystal's structure and ground state.", "Nearly all the compounds of Fr from which the hull is built are copies of like elements' compounds, so a missing competing phase is likelier than usual.", "The gap in r²SCAN+rVV10 is typically 20 to 30% too narrow, by our tests."], "structure": {"cell": {"a": 9.44, "b": 13.577, "c": 8.731, "beta": 114.89}, "sites": [["Fr", "4e", 0.25, 0.25, 0], ["Fr", "4h", 0, 0.1722, 0.5], ["Fr", "4i", 0.27, 0, 0.3139], ["Ge", "4i", 0.3898, 0, 0.8521], ["S", "4i", 0.1553, 0, 0.8595], ["S", "8j", 0.0904, 0.3656, 0.2866]], "relaxed_in": "r²SCAN+rVV10", "starting_structure": "a guess, made by putting other elements into another crystal's structure, with its cell estimated from like compounds, by learned potentials and a fit to DFT's volumes"}, "values": {"refractive_index_at_long_wavelengths": 2.05, "electronic_permittivity": 4.19, "refractive_index_at_589_nm": 2.15, "refractive_index_at_589_nm_by_polarisation": {"at 25° from a": 2.12, "along b": 2.14, "at 50° from c": 2.18}, "birefringence_at_long_wavelengths": 0.016, "birefringence_at_589_nm": 0.059, "abbe_number": 12, "onset_of_direct_absorption_at_1_per_μm_eV": 3.06, "onset_above_band_gap_eV": 0.19, "onset_of_direct_absorption_at_10_per_μm_eV": 3.27, "direct_absorption_at_589_nm_per_μm": 0, "efficiency_of_an_ideal_solar_cell_0.5_μm_thick_by_direct_absorption_percent": 3.6}, "ground_state": {"method": "r²SCAN+rVV10", "program": "dft", "energy_above_hull_meV_per_atom": 0, "magnetic_order": "none"}, "notes_on_the_results": {"notes": ["Every transition is moved up by 0.58 eV, which makes the least direct gap 3.06 eV, as in HSE06. The band gap in HSE06 is 2.87 eV, and without phonons nothing is absorbed between the two.", "The transition across r²SCAN+rVV10's least direct gap, at a point near k = (0.35, 0, 0.25), is allowed: its Kane energy 2|p|²/m is 1.32 eV, as a mean over polarisations.", "Some polarisation reaches 1 per μm at 3.06 eV, and at 3.51 eV all of them do, a spread of 0.46 eV. The first polarisation lies at 37° from c and the last at 21° from a, 81° apart.", "Up to 10 eV, the mean ε₂, smoothed by 0.1 eV, has peaks of 1.7 at 3.5 eV, 5.5 at 6.1 eV and 5.1 at 7.2 eV.", "Sunlight (AM1.5G) offers 2.6 mA/cm² above the band gap of 2.87 eV, of which a film 500 nm thick on a mirror, with no reflection at its front, absorbs 1.5 by direct transitions. With only the radiative loss of a perfect absorber with that gap, a film's efficiency would be 3.6%."]}, "run_times": {"this_property": ["HSE06 single point with band energies (14 atoms, 20 k-points, bands at 6 k-points): 40 s on 32 vCPUs (Intel Xeon).", "r²SCAN+rVV10 single point with independent-particle optics, 2 runs (14 atoms, 36 k-points): 93 s (1 k-point for the optics, 29 empty bands) and 29 min (86 empty bands, k·p interpolation between the k-points) on 4 vCPUs (Intel Xeon).", "Together these used 2.4 vCPU-hours."]}}